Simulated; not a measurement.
{"material": "amorphous SiO₂/largely crystalline HfO₂ with an oxide layer of 50% Cs and 50% Te", "family": "dipole layers between amorphous silica and largely crystalline hafnia", "design": {"dopant": "Te", "codopant": "Cs", "share": 50}, "added_cations_1e14_per_cm2": {"Cs": 3.63, "Te": 3.63}, "method": "Learned potentials made this structure. NEP89 quenched the two films, and PET-MAD relaxed them, and then, with every mass set to 25 u, melted the middle of the stack at 5000 K, held it at 3200 K for 4.5 ps, cooled it to 1400 K in 9 ps and then to 100 K, and relaxed it. r²SCAN at 500 eV (PAW, Γ point, dipole correction) then relaxed it for up to 12 steps, towards 0.12 eV/Å. Atoms tagged 0 stayed where the potentials put them, and those tagged 2 moved as one body. The undoped stacks' and crystalline oxides' values were calculated beforehand in the DFT code, with the same PAW files. A threshold shift is the vacuum step of a blank, which is the same stack with a layer of HfO₂, less this stack's.", "check_against_measurements": "This method missed its check: for six elements, differences between mean shifts were 0.32 V off, where 0.25 was allowed and predicting no change gives 0.44. That supports a large change's direction, and not its size. The other quantities are unchecked. No measured shift was compared for Cs. No measured shift was compared for Te.", "limits": "There is no silicon channel, gate metal or fixed charge, and the layer was put at the interface by hand. The potentials have no explicit long-range electrostatics. PET-MAD's energies favour large dipoles more than r²SCAN's do, so it probably exaggerates differences between layers. The slab's free faces can set its gap. The melt's height is fixed by an assumed volume for each oxide, which the added thickness mostly repeats.", "note": "This is one small glass. Its step scatters from glass to glass by 0.6 to 1.2 V, depending on the layer, so only the mean of many is a prediction. A state's shares are as the DFT code divides it among the atoms, and another division would give other shares.", "zero_of_the_shifts": "The blank only adds HfO₂ to HfO₂, which should shift nothing, yet its vacuum step lies 0.26 ± 0.05 V from that of the stack with no layer, for an unknown cause. So the zero of these shifts is unsure by about that much, and those from the blank were mostly more negative than the measured ones.", "threshold_shift_of_all_cells_V": {"mean": -1.445, "standard_error": 0.093, "cells": 127, "mean_from_the_stack_with_no_layer": -1.183}, "r2SCAN": {"vacuum_step_hafnia_less_silica_eV": -0.638, "slab_gap_eV": 3.306, "highest_filled_state_shares": {"O": 0.91, "Si": 0.05, "Hf": 0.0, "Te": 0.0, "Cs": 0.05}, "lowest_empty_state_shares": {"O": 0.43, "Si": 0.0, "Hf": 0.09, "Te": 0.47, "Cs": 0.01}, "threshold_shift_V": -0.713, "largest_force_left_eV_per_angstrom": 0.114, "dopants": {"Cs": {"effective_coordination_number": 6.21, "oxygen_bond_angstrom": 3.182, "share_of_its_oxygens_on_Si": 0.61, "share_of_its_oxygens_on_Hf": 0.35}, "Te": {"effective_coordination_number": 2.91, "oxygen_bond_angstrom": 1.888, "share_of_its_oxygens_on_Si": 0.17, "share_of_its_oxygens_on_Hf": 0.58}}, "Si_O_Si_bridges": 45, "oxygens_on_one_Si": 6, "O_O_bonds": 0}, "structure_from_the_learned_potentials": {"cell_angstrom": [10.5, 10.5, 30.0], "elements": "O O O O Si O O Si O Si O Si O O O O O Si Si O O Si Si Si O Si O O O Si O O O Si Si O O O Si O Si O O Si O Si O O Si O O O O O Si O O O O O O Si O Si Si O O O Si O O Si O O Hf O O O O O Hf O Hf Hf O O O Hf Hf O Hf Hf O O Hf Hf O O O O O O O O O Hf O O Hf Hf O O O O O O O Hf O O O Hf Hf Hf O Hf Hf O O O Hf O O O Hf O O O Hf O Hf O Hf O O O O Te Cs O O O Cs Cs Te Te Te O O Cs O O", "tags": "111010101100111010101010011111110101000001110000000000011001110011110001112212122212112122222111111122121221212212112121112111222212211221112122111111111111111111", "positions_angstrom": [[3.92, 5.328, 11.763], [7.877, 8.038, 9.861], [6.259, 5.157, 13.195], [5.884, 2.443, 5.479], [3.488, 2.344, 13.159], [0.564, 1.267, 5.394], [9.94, 2.392, 12.057], [8.22, 1.629, 8.279], [8.919, 5.852, 8.882], [4.422, 5.076, 10.244], [4.979, 0.571, 7.245], [3.121, 4.092, 7.662], [9.523, 6.528, 11.284], [0.743, 9.146, 9.932], [4.177, 6.369, 14.254], [8.508, 2.124, 5.24], [2.022, 2.652, 12.477], [9.2, 8.319, 5.857], [1.515, 8.044, 9.026], [8.0, 7.351, 5.251], [5.62, 0.993, 9.787], [5.835, 0.018, 8.498], [8.512, 7.824, 11.385], [1.862, 1.843, 8.757], [3.276, 1.653, 5.611], [4.501, 7.706, 9.028], [8.575, 2.174, 9.769], [3.296, 4.896, 9.077], [0.502, 1.683, 14.42], [4.589, 5.203, 13.282], [10.375, 4.232, 10.278], [0.92, 6.556, 9.399], [7.012, 6.582, 7.528], [10.104, 5.786, 9.951], [3.934, 6.487, 6.149], [3.057, 8.138, 9.614], [9.583, 1.3, 7.476], [5.411, 6.386, 5.455], [4.66, 1.943, 6.429], [0.157, 7.94, 5.207], [6.974, 6.236, 5.926], [9.405, 9.115, 11.783], [3.184, 1.889, 9.685], [9.966, 2.672, 10.452], [1.915, 0.639, 7.665], [9.534, 1.0, 5.873], [1.792, 3.168, 7.794], [2.84, 7.321, 5.29], [8.152, 7.243, 8.488], [7.395, 0.229, 8.091], [2.162, 9.77, 5.404], [4.149, 7.168, 7.591], [7.429, 4.682, 5.608], [3.195, 5.057, 6.374], [1.643, 8.293, 5.787], [3.345, 1.429, 17.108], [5.186, 6.489, 9.878], [9.048, 9.944, 5.606], [7.467, 2.858, 7.521], [7.348, 7.598, 12.467], [5.191, 3.625, 10.269], [0.726, 1.687, 12.823], [4.41, 3.12, 7.518], [1.981, 0.748, 6.02], [4.616, 2.097, 10.403], [0.621, 1.79, 9.756], [5.462, 9.008, 8.913], [4.465, 1.745, 11.989], [7.337, 3.072, 5.913], [9.196, 7.953, 7.46], [1.437, 8.235, 7.384], [0.553, 9.247, 11.598], [2.326, 2.595, 19.505], [0.41, 8.628, 21.152], [2.182, 0.513, 24.365], [0.429, 6.912, 24.789], [3.696, 5.622, 20.165], [2.185, 9.76, 22.78], [4.059, 0.444, 19.96], [5.683, 9.767, 22.777], [9.181, 0.514, 24.363], [5.682, 7.24, 22.978], [2.291, 9.784, 20.579], [5.682, 0.517, 24.361], [0.657, 0.543, 20.43], [6.156, 8.902, 18.824], [5.682, 1.99, 22.971], [4.096, 2.198, 18.715], [7.433, 8.354, 23.261], [7.433, 4.472, 24.734], [5.682, 5.766, 24.366], [0.434, 3.1, 23.263], [3.933, 4.471, 24.737], [0.291, 3.304, 21.096], [7.518, 7.233, 19.479], [7.475, 2.118, 19.548], [0.613, 5.877, 20.736], [0.583, 1.73, 17.244], [1.513, 4.192, 15.978], [5.789, 3.276, 19.333], [0.432, 4.47, 24.734], [9.183, 7.235, 22.968], [6.094, 1.11, 18.126], [7.435, 6.914, 24.788], [7.361, 8.508, 21.092], [7.433, 3.104, 23.26], [2.182, 7.232, 22.975], [9.198, 8.583, 19.192], [3.931, 8.352, 23.265], [9.221, 4.703, 20.639], [7.432, 9.722, 24.736], [0.431, 9.719, 24.731], [7.609, 3.289, 21.179], [2.182, 1.983, 22.973], [3.988, 3.372, 21.222], [3.985, 8.661, 21.178], [3.93, 6.912, 24.793], [0.276, 2.166, 19.163], [9.183, 1.986, 22.973], [7.35, 5.817, 20.867], [5.993, 6.002, 18.723], [2.197, 4.393, 20.619], [3.932, 3.103, 23.262], [0.398, 7.385, 19.425], [9.085, 0.891, 19.119], [9.261, 10.022, 20.609], [2.182, 5.763, 24.366], [5.682, 4.518, 22.779], [3.932, 1.663, 24.789], [3.934, 9.721, 24.738], [5.454, 4.779, 20.63], [7.431, 1.664, 24.786], [9.18, 9.763, 22.778], [4.227, 3.979, 17.395], [5.618, 9.8, 20.694], [9.183, 4.512, 22.777], [0.432, 1.661, 24.792], [9.145, 6.104, 19.054], [1.943, 2.195, 15.9], [1.927, 8.644, 19.06], [9.182, 5.766, 24.36], [9.01, 3.385, 19.048], [0.433, 8.349, 23.26], [2.184, 4.512, 22.781], [3.226, 1.385, 14.403], [0.803, 6.703, 17.407], [4.128, 3.709, 13.757], [0.147, 4.968, 17.103], [7.932, 2.863, 14.737], [1.387, 8.22, 12.431], [8.727, 5.872, 14.439], [7.468, 9.759, 16.364], [10.403, 9.315, 15.798], [1.081, 5.604, 13.277], [4.899, 5.689, 17.089], [5.864, 9.955, 17.184], [7.062, 6.603, 14.25], [6.435, 5.33, 16.06], [0.916, 4.295, 18.67], [4.082, 9.011, 12.763], [0.939, 0.252, 12.133], [7.254, 0.55, 20.803]]}, "structure_after_r2SCAN": {"cell_angstrom": [10.5, 10.5, 30.0], "elements": "O O O O Si O O Si O Si O Si O O O O O Si Si O O Si Si Si O Si O O O Si O O O Si Si O O O Si O Si O O Si O Si O O Si O O O O O Si O O O O O O Si O Si Si O O O Si O O Si O O Hf O O O O O Hf O Hf Hf O O O Hf Hf O Hf Hf O O Hf Hf O O O O O O O O O Hf O O Hf Hf O O O O O O O Hf O O O Hf Hf Hf O Hf Hf O O O Hf O O O Hf O O O Hf O Hf O Hf O O O O Te Cs O O O Cs Cs Te Te Te O O Cs O O", "tags": "111010101100111010101010011111110101000001110000000000011001110011110001112212122212112122222111111122121221212212112121112111222212211221112122111111111111111111", "positions_angstrom": [[3.718, 5.267, 11.665], [7.843, 7.997, 9.88], [6.081, 5.061, 12.905], [5.884, 2.443, 5.479], [3.437, 2.342, 13.129], [0.564, 1.267, 5.394], [9.923, 2.224, 12.043], [8.22, 1.629, 8.279], [8.919, 5.846, 8.871], [4.376, 5.088, 10.206], [4.979, 0.571, 7.245], [3.121, 4.092, 7.662], [9.517, 6.488, 11.273], [0.605, 9.03, 9.853], [4.147, 6.428, 14.083], [8.508, 2.124, 5.24], [1.967, 2.529, 12.446], [9.2, 8.319, 5.857], [1.479, 7.976, 9.003], [8.0, 7.351, 5.251], [5.619, 1.014, 9.778], [5.835, 0.018, 8.498], [8.494, 7.759, 11.392], [1.862, 1.843, 8.757], [3.276, 1.653, 5.611], [4.466, 7.719, 9.032], [8.556, 2.151, 9.776], [3.269, 4.923, 9.04], [0.559, 1.231, 14.302], [4.433, 5.201, 13.154], [10.329, 4.189, 10.324], [0.925, 6.47, 9.358], [7.012, 6.582, 7.528], [10.098, 5.738, 9.945], [3.934, 6.487, 6.149], [3.012, 8.142, 9.599], [9.583, 1.3, 7.476], [5.411, 6.386, 5.455], [4.66, 1.943, 6.429], [0.157, 7.94, 5.207], [6.974, 6.236, 5.926], [9.365, 9.06, 11.8], [3.181, 1.9, 9.688], [9.956, 2.62, 10.463], [1.915, 0.639, 7.665], [9.534, 1.0, 5.873], [1.792, 3.168, 7.794], [2.84, 7.321, 5.29], [8.152, 7.243, 8.488], [7.395, 0.229, 8.091], [2.162, 9.77, 5.404], [4.149, 7.168, 7.591], [7.429, 4.682, 5.608], [3.195, 5.057, 6.374], [1.643, 8.293, 5.787], [3.013, 0.419, 16.946], [5.144, 6.511, 9.902], [9.048, 9.944, 5.606], [7.467, 2.858, 7.521], [7.356, 7.485, 12.511], [5.194, 3.666, 10.203], [0.731, 1.48, 12.739], [4.41, 3.12, 7.518], [1.981, 0.748, 6.02], [4.624, 2.14, 10.374], [0.608, 1.779, 9.727], [5.438, 9.017, 8.917], [4.496, 1.853, 11.973], [7.337, 3.072, 5.913], [9.196, 7.953, 7.46], [1.437, 8.235, 7.384], [0.508, 9.134, 11.517], [1.927, 1.775, 19.185], [0.007, 7.744, 20.834], [1.789, -0.406, 24.044], [0.036, 5.993, 24.468], [3.319, 4.726, 19.876], [1.792, 8.841, 22.46], [3.646, -0.465, 19.734], [5.29, 8.848, 22.456], [8.788, -0.404, 24.042], [5.289, 6.322, 22.657], [1.897, 8.856, 20.274], [5.289, -0.402, 24.041], [0.294, -0.347, 20.073], [5.718, 7.955, 18.489], [5.289, 1.072, 22.651], [3.728, 1.262, 18.56], [7.04, 7.435, 22.94], [7.04, 3.553, 24.413], [5.289, 4.848, 24.045], [0.04, 2.181, 22.942], [3.54, 3.552, 24.417], [-0.101, 2.419, 20.779], [7.087, 6.325, 19.165], [7.1, 1.207, 19.221], [0.197, 5.009, 20.477], [0.323, 1.14, 16.952], [1.294, 3.657, 15.785], [5.419, 2.384, 18.984], [0.039, 3.551, 24.414], [8.79, 6.316, 22.648], [5.683, 0.138, 17.902], [7.042, 5.995, 24.467], [6.927, 7.58, 20.773], [7.04, 2.185, 22.94], [1.789, 6.314, 22.654], [8.776, 7.707, 18.886], [3.538, 7.433, 22.944], [8.819, 3.815, 20.333], [7.039, 8.803, 24.415], [0.038, 8.8, 24.411], [7.194, 2.377, 20.857], [1.789, 1.064, 22.653], [3.615, 2.435, 20.874], [3.605, 7.741, 20.858], [3.537, 5.994, 24.472], [-0.104, 1.333, 18.858], [8.79, 1.067, 22.653], [6.938, 4.913, 20.559], [5.551, 5.051, 18.42], [1.795, 3.543, 20.315], [3.538, 2.184, 22.942], [-0.026, 6.491, 19.128], [8.732, 0.006, 18.761], [8.895, 9.147, 20.281], [1.789, 4.844, 24.046], [5.288, 3.6, 22.458], [3.538, 0.744, 24.468], [3.54, 8.802, 24.417], [5.079, 3.858, 20.323], [7.038, 0.745, 24.466], [8.787, 8.844, 22.457], [3.738, 2.964, 17.028], [5.24, 8.874, 20.39], [8.79, 3.594, 22.456], [0.039, 0.742, 24.472], [8.726, 5.224, 18.775], [1.919, 1.679, 15.837], [1.518, 7.732, 18.75], [8.789, 4.847, 24.04], [8.609, 2.508, 18.746], [0.04, 7.43, 22.939], [1.791, 3.593, 22.461], [3.33, 1.304, 14.325], [0.276, 5.933, 17.081], [3.918, 3.763, 13.732], [-0.222, 4.154, 16.794], [7.425, 2.44, 14.098], [1.345, 8.078, 12.302], [8.56, 5.397, 14.219], [6.927, 8.886, 16.014], [9.96, 8.922, 15.96], [0.994, 5.574, 13.438], [4.444, 4.731, 16.824], [5.359, 9.05, 16.902], [6.991, 6.298, 14.091], [5.944, 4.512, 15.78], [0.493, 3.548, 18.41], [3.955, 9.05, 12.736], [1.008, 0.136, 11.908], [6.901, -0.371, 20.471]]}, "run_times": ["melt and quench of 2 cells with the learned potential PET-MAD, 64 runs (162 atoms): 2,031 to 5,428 s each on 4 vCPUs (AMD EPYC, Intel Xeon).", "r²SCAN relaxation, 127 runs (162 atoms): 138 to 1,164 s each on 16 vCPUs (AMD EPYC, Intel Xeon).", "HSE06 single point, 4 runs (162 atoms): 661 to 1,314 s each on 16 vCPUs (AMD EPYC, Intel Xeon)."]}